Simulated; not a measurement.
{"formula": "Rb3Mg2NpS6", "space_group": "C2/m", "property": "relaxed structure and formation energy", "method": {"name": "r²SCAN+rVV10", "program": "dft", "known_error": "On compounds of Pa to Cm in our tests, with or without rVV10, it missed over 50 measured formation enthalpies by 0.07 to 0.08 eV per atom and 147 volumes by 2.2% on average."}, "notes": ["A learned potential took the relaxation's first steps, and DFT finished it. No distortion of lower symmetry was looked for, except any that an order of spins or orbitals brings, so the crystal may be unstable against one.", "The values with spin–orbit coupling rest on a further run, with no atom moved and the spins started along c. All the others leave it out. With Pa to Cm we haven't tested the coupling's effect on the formation energy against measurement, and it can differ much between functionals and between programs.", "The hull is built from a list of measured and predicted phases of these elements, in the same method. Most of those were relaxed by a learned potential and then loosely by DFT, which in a few left the potential's cell as it was.", "In our tests the cohesive energies of Th to Cm missed by up to 1 eV per atom.", "A label such as Rb1 counts that element's sites, in the structure's order.", "The formation energy is relative to bcc Rb, hcp Mg, α-Np and orthorhombic S₈.", "Our list of phases has no other structure of this formula, so none was compared.", "A partly filled 5f shell has several states in r²SCAN, and a calculation can end in one that is up to 0.1 eV per atom above the lowest, with another gap and another ranking of the magnetic orders.", "The moments on neptunium are the spins alone, without the orbital moment, which opposes the spin and is usually as large or larger. The real moments on neptunium, and their order, may be quite different, or they may vanish.", "Neptunium has no stable isotope, so this crystal is radioactive.", "r²SCAN+rVV10 can choose the wrong magnetic order, or give one to a crystal that really has none."], "caution": "Some of these results are doubtful; see the notes after them.", "structure": {"cell": {"a": 6.718, "b": 11.708, "c": 7.899, "beta": 106.5}, "sites": [["Rb", "2a", 0, 0, 0], ["Rb", "4g", 0, 0.3293, 0], ["Mg", "4h", 0, 0.1665, 0.5], ["Np", "2d", 0, 0.5, 0.5], ["S", "4i", 0.2334, 0, 0.6881], ["S", "8j", 0.2271, 0.3346, 0.6856]], "relaxed_in": "r²SCAN+rVV10", "before_relaxation": {"source": "a calculated one from the Alexandria database", "space_group": "C2/m", "cell": {"a": 6.814, "b": 11.814, "c": 7.955, "beta": 106.52}, "sites": [["Rb", "2a", 0, 0, 0], ["Rb", "4g", 0, 0.3297, 0], ["Mg", "4h", 0, 0.1665, 0.5], ["Np", "2d", 0, 0.5, 0.5], ["S", "4i", 0.2341, 0, 0.6859], ["S", "8j", 0.2258, 0.3359, 0.6843]]}}, "values": {"formation_energy_eV_per_atom": -1.568, "energy_above_hull_meV_per_atom": 53, "cohesive_energy_eV_per_atom": 4.03, "band_gap_eV": 0.89, "gap_is_direct": false, "least_direct_gap_eV": 0.97, "density_g_per_cm3": 4.09, "volume_Å3_per_atom": 24.82, "magnetic_order": "antiferromagnetic", "kind_of_order_is_decided_in_this_method": false, "net_moment_μB_per_formula_unit": 0.0, "formation_energy_with_spin_orbit_eV_per_atom": -1.576, "band_gap_with_spin_orbit_eV": 0.83, "dimensions_of_bonding": 3, "is_polar": false, "nearest_neighbours_Å": {"Np–S": 2.63, "Mg–S": 2.65, "Rb–S": 3.26}, "neighbours": {"Rb1": "6 S at 3.27 Å", "Rb2": "6 S (4 at 3.26 and 2 at 3.28 Å)", "Mg": "6 S (2 at 2.65, 2 at 2.66 and 2 at 2.67 Å) [MgS₆ octahedron, angles 85 to 95°]", "Np": "6 S (2 at 2.63 and 4 at 2.64 Å) [NpS₆ octahedron, angles 86 to 94°]", "S1": "1 Np at 2.63 Å, 2 Mg at 2.67 Å and 3 Rb (1 at 3.27 and 2 at 3.28 Å)", "S2": "1 Np at 2.64 Å, 2 Mg at 2.65 and 2.66 Å and 3 Rb (2 at 3.26 and 1 at 3.27 Å)"}, "shortest_distances_of_other_pairs_Å": {"Rb–Rb": 3.84, "Mg–Np": 3.88, "Mg–Mg": 3.89}, "lowest_mixture_of_other_formulas": [{"formula": "Rb2NpS3", "space_group": "C2/m", "share_of_atoms": 0.5, "formation_energy_eV_per_atom": -1.73, "structure_is_from": "Alexandria"}, {"formula": "MgS", "space_group": "Fm-3m", "share_of_atoms": 0.208, "formation_energy_eV_per_atom": -1.699, "structure_is_from": "the Materials Project"}, {"formula": "Rb2Mg3S4", "space_group": "Ibam", "share_of_atoms": 0.188, "formation_energy_eV_per_atom": -1.604, "structure_is_by_analogy": true}, {"formula": "Rb2S3", "space_group": "Cmc2_1", "share_of_atoms": 0.104, "formation_energy_eV_per_atom": -0.976, "structure_is_from": "the Materials Project"}], "energy_above_that_mixture_meV_per_atom": 53}, "notes_on_the_results": {"notes": ["Through its 6 S, Mg shares edges with 3 Mg and 3 Np. Through its 6 S, Np shares edges with 6 Mg. That count leaves out Rb.", "The magnetic order is undecided, since the lowest states are too close to rank with confidence.", "The gap depends on the order: in r²SCAN+rVV10 and on the same k-points, another state, with a net moment of 2.0 μB per formula unit, has a gap that is 0.17 eV narrower.", "In its magnetic order, a distortion strains the crystal by up to 0.5%, which is averaged out in the structure that is given.", "Its gap is called direct or indirect in the zone of the magnetic cell, which is twice as large as the crystal's primitive cell and folds its bands. r²SCAN puts the filled 5f levels of neptunium too high and the empty ones too low, so the real gap may be much wider than r²SCAN's."]}, "run_times": {"relaxation_and_ground_state": ["The learned potential PET-OMat, first guess at the structure, which DFT may not use (12 atoms): 6 s on 4 vCPUs (AMD EPYC).", "r²SCAN+rVV10 single point, 4 runs (12 atoms): from 22 s (45 k-points, light settings) to 3.7 min (40 k-points, spin-polarised) on 4 vCPUs (Intel Xeon), summing to 6.6 min.", "r²SCAN+rVV10 single point, 10 runs (spin-polarised): from 11 s (12 atoms, 4×4×4 k-mesh, light settings) to 4.5 min (12 atoms, 192 k-points) on 16 vCPUs, summing to 13 min.", "r²SCAN+rVV10 relaxation, 4 runs (spin-polarised): from 1.7 min (12 atoms, 80 k-points, 5 steps) to 14 min (24 atoms, 90 k-points, 7 steps) on 16 vCPUs, summing to 21 min.", "r²SCAN+rVV10 single point with band energies, 3 runs (24 atoms, spin-polarised): from 48 s (24 k-points, bands at 14 k-points) to 6.1 min (90 k-points, bands at 146 k-points) on 16 vCPUs, summing to 13 min.", "r²SCAN+rVV10+SOC single point with band energies (24 atoms, 24 k-points, bands at 14 k-points): 11 min on 16 vCPUs (Intel Xeon).", "Together these used 16 vCPU-hours."]}}